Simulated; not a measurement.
{"formula": "CuS", "space_group": "P6_3/mmc", "property": "Seebeck coefficient against doping and temperature", "of": {"carriers": "holes"}, "method": {"name": "Boltzmann equation at a constant relaxation time, on HSE06's bands with spin–orbit coupling, as our own script fitted them to its levels and r²SCAN's", "program": "The DFT code and BoltzTraP2 26.3.1", "known_error": "In our tests on five undoped semimetals at 300 K, it had the wrong sign in two, and missed the measured coefficients by 8 to 79 μV/K, while it gave another, Fe₂VAl, a false gap of about 1 eV. In later tests with the DFT code on ScAs and WSi₂, whose bands overlap by over 1 eV, it had the right signs, and missed their small coefficients by up to 7 μV/K. Our only test on a doped crystal whose bands overlap by over 0.1 eV in r²SCAN was Cu₃SbSe₄, which is really a semiconductor, and there it missed measured coefficients by up to 370 μV/K. Our checks add no k-points between the lines that a note describes, so a value can occasionally be off by several times what they show, above all where many bands cross near an edge, as in a supercell."}, "notes": ["Each mass is that of one parabolic band with as many holes and the same conductivity or Seebeck coefficient. Those are of the holes alone, and count the undoped crystal's own among them. The Seebeck mass is null where no such band was found.", "The values without an axis are for grains of all orientations side by side.", "While one sign of carrier conducts, the coefficient depends on how the relaxation time changes with energy, and not on its length. The second set of values has scattering in proportion to the density of states, which in doped crystals missed measurements by more, nearly always falling short, and sometimes had the wrong sign. Among undoped semimetals it had the measured sign in CoSi, NbP, NbAs, TaAs and ScAs, but on r²SCAN's bands not in Fe₂VAl.", "Doping only moves the Fermi level in the static crystal's bands, which is crude at 10²¹ per cm³. Phonon drag and polarons are left out, and whether the crystal can be so doped or so heated isn't calculated.", "The remaining notes are on the crystal's structure and ground state.", "A real form can lie above another if it is made at high pressure or temperature. DFT can also misrank two forms, as r²SCAN puts rutile above anatase, and hcp Co above bcc."], "caution": "Some of these results are doubtful; see the notes after them.", "structure": {"cell": {"a": 3.771, "c": 16.34}, "sites": [["Cu", "2c", "1/3", "2/3", 0.25], ["Cu", "4f", "1/3", "2/3", 0.6071], ["S", "2d", "1/3", "2/3", 0.75], ["S", "4e", 0, 0, 0.0643]], "relaxed_in": "r²SCAN", "starting_structure": "a measured one from the Crystallography Open Database"}, "values": {"net_doping_per_cm3": [1e+18, 1e+19, 1e+20, 1e+21], "seebeck_coefficient_microvolt_per_K": {"300 K": [4, 4, 4, 2], "600 K": [9, 9, 9, 6], "900 K": [15, 15, 14, 12]}, "seebeck_coefficient_with_scattering_by_density_of_states_microvolt_per_K": {"300 K": [-3, -3, -3, -6], "600 K": [-4, -4, -5, -10], "900 K": [-4, -4, -5, -11]}, "seebeck_coefficient_by_axis_microvolt_per_K": {"a": {"300 K": [4, 4, 4, 2], "600 K": [9, 9, 9, 6], "900 K": [15, 15, 14, 11]}, "c": {"300 K": [4, 4, 4, 3], "600 K": [9, 9, 9, 9], "900 K": [16, 16, 16, 19]}}, "conductivity_over_relaxation_time_1e18_per_ohm_m_s": {"300 K": [280, 280, 290, 290], "600 K": [280, 280, 280, 290], "900 K": [280, 280, 280, 290]}, "conductivity_over_relaxation_time_by_axis_1e18_per_ohm_m_s": {"a": {"300 K": [410, 410, 410, 420], "600 K": [400, 400, 400, 410], "900 K": [390, 390, 400, 410]}, "c": {"300 K": [41, 41, 41, 42], "600 K": [41, 41, 41, 43], "900 K": [41, 41, 41, 43]}}, "undoped_seebeck_coefficient_microvolt_per_K": {"300 K": 4, "600 K": 9, "900 K": 15}, "undoped_seebeck_coefficient_with_scattering_by_density_of_states_microvolt_per_K": {"300 K": -3, "600 K": -4, "900 K": -4}, "undoped_seebeck_coefficient_by_axis_microvolt_per_K": {"a": {"300 K": 4, "600 K": 9, "900 K": 15}, "c": {"300 K": 4, "600 K": 9, "900 K": 16}}, "undoped_conductivity_over_relaxation_time_1e18_per_ohm_m_s": {"300 K": 280, "600 K": 280, "900 K": 280}, "undoped_conductivity_over_relaxation_time_by_axis_1e18_per_ohm_m_s": {"a": {"300 K": 410, "600 K": 400, "900 K": 390}, "c": {"300 K": 41, "600 K": 41, "900 K": 41}}, "undoped_carriers_of_each_sign_per_cm3": {"300 K": 6.9e+21, "600 K": 6.9e+21, "900 K": 6.9e+21}, "fermi_level_below_the_valence_band_top_eV": {"300 K": [1.19, 1.19, 1.2, 1.26], "600 K": [1.19, 1.19, 1.2, 1.26], "900 K": [1.18, 1.18, 1.19, 1.25]}, "conductivity_mass_in_electron_masses": {"300 K": [0.84, 0.84, 0.85, 0.91], "600 K": [0.86, 0.86, 0.86, 0.92], "900 K": [0.87, 0.87, 0.88, 0.93]}, "seebeck_mass_in_electron_masses": {"300 K": [0.54, 0.54, null, null], "600 K": [0.57, 0.57, 0.56, 0.41], "900 K": [0.64, 0.63, 0.62, 0.53]}, "highest_power_factor_over_relaxation_time_1e10_W_per_m_K2_s": {"300 K": 0.53, "600 K": 2.3, "900 K": 6.1}, "doping_at_that_power_factor_per_cm3": {"300 K": 1e+17, "600 K": 1e+17, "900 K": 1e+17}, "seebeck_coefficient_at_that_power_factor_microvolt_per_K": {"300 K": 4, "600 K": 9, "900 K": 15}, "overlap_of_these_bands_eV": 2.15}, "ground_state": {"method": "r²SCAN", "program": "dft", "energy_above_hull_meV_per_atom": 8, "magnetic_order": "none"}, "notes_on_the_results": {"notes": ["The bands are r²SCAN's, corrected by a fit to HSE06's own levels at 47 k-points. Near the edges the fit misses a point that is left out of it by about 11 meV, on average.", "The bands have an overlap of 2.15 eV. A narrow gap or an overlap can change much with the method, and these results with it. HSE06 was made self-consistent on a thin k-mesh, which can widen a narrow gap by about 0.05 eV.", "The sums count the calculated bands' states within 1.2 eV of the band edges, with BoltzTraP2's limit on the Fermi function's argument (fd._FD_XMAX) set to 60. For the second set, our script finds the mean squared velocity at each energy in bins of 0.005 meV, on up to eight randomly shifted k-meshes.", "BoltzTraP2 interpolated the bands from 2,047 k-points that symmetry leaves distinct, and misses further points in and around the overlap by about 4 meV. The crystal's lattice planes lie up to 16.3 Å apart, so each k-point near a band edge was put on a line of 12 across the zone, at right angles to those planes. As a check, the sums were repeated with lines of half as many, and with a Fourier series that is smoother from one line to the next, and on a coarser mesh of the interpolated bands, each time with other random shifts. That changes the given tables of Seebeck coefficients and conductivities by 4% or less, with a coefficient's size taken as at least 86 μV/K and at most 500.", "If the real crystal has a gap, even HSE06 may leave it too narrow or closed, since the structure was relaxed without one, which can move the bonds that set it.", "The undoped crystal's own electrons and holes change the coefficient by 10 μV/K or more up to 10²¹ per cm³ at 300 K, up to 10²¹ at 600 K and up to 10²¹ at 900 K, and the second set's often at heavier doping and lower temperature too. Those values hang on the overlap, and on giving electrons and holes the same relaxation time.", "The undoped values hang on the overlap, and the coefficient above all on the assumption that electrons and holes have the same relaxation time. At 300, 600 and 900 K the two sets disagree even in its sign, so the bands alone don't settle it.", "The highest power factor is sought among the dopings of 10¹⁷ to 10²¹ per cm³ that give the coefficient the carriers' own sign, and leave the Fermi level within 0.5 eV of the overlap. At 300, 600 and 900 K it is still rising at one of those limits. At 300, 600 and 900 K its coefficient is under 100 μV/K in size, so the carriers' own conduction of heat would leave a poor thermoelectric.", "The remaining notes are on the crystal's structure and ground state.", "The crystal lies 8 meV per atom above another structure of this formula, one from our own calculations in space group R-3m."]}, "run_times": {"this_property": ["r²SCAN+SOC single point with band energies, 13 runs (12 atoms, 363 k-points): from 14 s (bands at 5 k-points) to 41 s (bands at 83 k-points) on 16 vCPUs (AMD EPYC), summing to 5.7 min.", "Gaussian-process model of a hybrid's correction to the bands, 4 runs: 1 to 2 s each on 4 vCPUs (AMD EPYC), summing to 7 s.", "HSE06+SOC single point with band energies, 4 runs (12 atoms, 25 k-points, light settings): from 1.7 min to 2.0 min (both of those: bands at 12 k-points) on 16 vCPUs (AMD EPYC), summing to 7.3 min.", "r²SCAN+SOC single point with band energies, 14 runs (12 atoms, 363 k-points): from 33 s to 3.4 min (both of those: bands at 98 k-points) on 16 vCPUs (Intel Xeon), summing to 16 min.", "BoltzTraP2, band interpolation and Boltzmann transport, 4 runs (12 atoms, 18 bands): from 96 s to 3.3 min (both of those: 2,047 irreducible k-points) on 4 vCPUs, summing to 9.8 min.", "Together these used 8.5 vCPU-hours."]}}